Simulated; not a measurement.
{"formula": "BaTe2", "space_group": "Pnma", "property": "spin–orbit splittings at the band edges", "method": {"name": "r²SCAN with spin–orbit coupling", "program": "our DFT code", "known_error": "In our tests on 11 semiconductors with no atom heavier than tellurium, r²SCAN's split-off energies were typically 5% under the measured ones (in Carrier and Wei, arXiv:cond-mat/0403409), while its gaps are usually too narrow, and its spin splittings have had only one test against measurement (Sakano et al., arXiv:1205.3005)."}, "notes": ["The bands, and so the gap, were made self-consistent with spin–orbit coupling, with no atom moved.", "The crystal has an inversion, which with time reversal keeps every level twofold, so no band's spins are split.", "Coordinates of k are in the reciprocal axes of the conventional cell.", "The remaining notes are on the crystal's structure and ground state.", "Without spin–orbit coupling, a narrow gap in r²SCAN+rVV10 of a compound of Sb, Te, Hg or Tl can be too wide as well as too narrow.", "With spin–orbit coupling a gap in r²SCAN+rVV10 is usually too narrow, so it needn't be nearer the real one than the gap without."], "caution": "The crystal's structure or ground state is in some doubt; see the notes after the results.", "structure": {"cell": {"a": 8.28, "b": 4.543, "c": 11.625}, "sites": [["Ba", "4c", 0.1851, 0.25, 0.1484], ["Te", "4c", 0.1018, 0.25, 0.455], ["Te", "4c", 0.1359, 0.25, 0.8416]], "relaxed_in": "r²SCAN+rVV10", "starting_structure": "a calculated one from the Alexandria database"}, "values": {"r²SCAN_gap_without_the_coupling_eV": 0.71, "r²SCAN_gap_with_the_coupling_eV": 0.58, "valence_top_at": "near k = (0, 0.15, 0)", "conduction_bottom_at": "zone-boundary point k = (0.5, 0, 0.5)", "valence_spin_splitting_meV": 0, "valence_spin_splitting_coefficient_α_eV_Å": 0, "conduction_spin_splitting_meV": 0, "conduction_spin_splitting_coefficient_α_eV_Å": 0}, "ground_state": {"method": "r²SCAN+rVV10", "program": "our DFT code", "energy_above_hull_meV_per_atom": 6, "magnetic_order": "none"}, "repeats": [{"of": "a study of the band edges with spin–orbit coupling", "report": ["VASP calculated the crystal again in r²SCAN with spin–orbit coupling, self-consistently and with no atom moved. VASP's levels were taken at the k-points of our DFT code's edges. The bands without the coupling are our DFT code's.", "Band gap with the coupling: 0.58 eV, indirect, from a point near k = (0, 0.15, 0) to the zone-boundary point k = (0.5, 0, 0.5). Here k is in the reciprocal axes of the conventional cell.", "Without the coupling, neither edge is a threefold level that lies clear of the other bands, so no split-off energy is given.", "The crystal has an inversion, which with time reversal keeps every level twofold, so no band's spins are split."]}], "notes_on_the_results": {"notes": ["Without the coupling, neither edge is a threefold level that lies clear of the other bands, so no split-off energy is given.", "The remaining notes are on the crystal's structure and ground state.", "The crystal lies 6 meV per atom above another structure of this formula, one from the Materials Project in space group I4/mcm."]}, "run_times": {"this_property": ["Our DFT code, r²SCAN single point, 2 runs (12 atoms): 11 s (30 k-points) and 19 s (96 k-points) on 4 vCPUs (AMD EPYC).", "Our DFT code, r²SCAN single point with band energies (12 atoms, 60 k-points, bands at 92 k-points): 23 s on 16 vCPUs (AMD EPYC).", "Our DFT code, r²SCAN single point with band energies, 2 runs (12 atoms, 60 k-points): 19 s (bands at 10 k-points) and 31 s (bands at 25 k-points) on 4 vCPUs (AMD EPYC).", "Our DFT code, r²SCAN+SOC single point with band energies (12 atoms, 36 k-points, with a search for the band edges over many further k-points): 27 s on 16 vCPUs (AMD EPYC).", "Together these used 19 vCPU-minutes."]}}